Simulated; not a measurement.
{"formula": "Zn2In3Ga7", "space_group": "P2/m", "property": "electric field gradients and quadrupole couplings", "method": {"name": "r²SCAN", "program": "dft", "known_error": "In our tests on 74 crystals, 83 quadrupole couplings of various elements lay typically 10% from the measured ones, and within 25% four times in five, though small ones can be far off."}, "notes": ["The gradients are for atoms at rest. Vzz is the tensor's principal value of largest size. A coupling is the size of eQVzz/h, for the isotope's tabulated quadrupole moment Q (Stone, IAEA, INDC(NDS)-0833, 2021). A site's number counts its element's sites in the structure's order.", "Spin–orbit coupling is left out, which can move the gradients at and beside In. In our tests it moved some heavy elements' by next to nothing, and Bi's in Bi₂Se₃ by over half.", "At Zn, In1 and In2, a coarser mesh of k-points may change the gradient by up to a quarter, or by 0.04 × 10²¹ V/m² where it is small."], "caution": "Some of these results are doubtful; see the notes after them.", "structure": {"cell": {"a": 4.16, "b": 3.962, "c": 14.787, "beta": 87.09}, "sites": [["Zn", "2m", 0.2853, 0, 0.2849], ["In", "1a", 0, 0, 0], ["In", "2n", 0.2279, 0.5, 0.6326], ["Ga", "1e", 0.5, 0.5, 0], ["Ga", "2m", 0.2588, 0, 0.4524], ["Ga", "2m", 0.2082, 0, 0.8183], ["Ga", "2n", 0.2752, 0.5, 0.1667]], "relaxed_in": "r²SCAN", "starting_structure": "a calculated one from the Alexandria database"}, "values": {"sites": {"Zn": {"Vzz_1e21_V_per_m2": -3.38, "asymmetry": 0.66, "isotope": "67Zn", "quadrupole_coupling_size_MHz": 9.98, "highest_NQR_line_MHz": 2.79}, "In1": {"Vzz_1e21_V_per_m2": -9.88, "asymmetry": 0.06, "isotope": "115In", "quadrupole_coupling_size_MHz": 184, "highest_NQR_line_MHz": 30.7}, "In2": {"Vzz_1e21_V_per_m2": 3.03, "asymmetry": 0.97, "isotope": "115In", "quadrupole_coupling_size_MHz": 56.5, "highest_NQR_line_MHz": 8.65}, "Ga1": {"Vzz_1e21_V_per_m2": -7.6, "asymmetry": 0.29, "Vzz_axis": "at 21° to its shortest bond (to Ga)", "isotope": "69Ga", "quadrupole_coupling_size_MHz": 31.4, "highest_NQR_line_MHz": 15.9}, "Ga2": {"Vzz_1e21_V_per_m2": 9.84, "asymmetry": 0.01, "Vzz_axis": "along b", "isotope": "69Ga", "quadrupole_coupling_size_MHz": 40.7, "highest_NQR_line_MHz": 20.3}, "Ga3": {"Vzz_1e21_V_per_m2": -5.1, "asymmetry": 0.49, "Vzz_axis": "towards a neighbouring Zn", "isotope": "69Ga", "quadrupole_coupling_size_MHz": 21.1, "highest_NQR_line_MHz": 11.0}, "Ga4": {"Vzz_1e21_V_per_m2": 3.73, "asymmetry": 0.52, "Vzz_axis": "at 76° to its shortest bond (to Ga)", "isotope": "69Ga", "quadrupole_coupling_size_MHz": 15.4, "highest_NQR_line_MHz": 8.05}}}, "ground_state": {"method": "r²SCAN", "program": "dft", "energy_above_hull_meV_per_atom": 104, "magnetic_order": "none"}, "notes_on_the_results": {"notes": ["At Ga4, a coarser mesh of k-points changes the gradient by 5%.", "By Löwdin's projections, Ga1's p orbital along the axis of Vzz holds 0.75 electrons, and the two across it 0.60 each on average; Ga2's p orbital along the axis of Vzz holds 0.59 electrons, and the two across it 0.80 each on average; Ga3's p orbital along the axis of Vzz holds 0.81 electrons, and the two across it 0.66 each on average. These counts move charge from anions to cations, so they compare only between sites with like neighbours, and to about 0.03 electron. In our tests such counts followed large changes of a gradient, but not always those of about 10%.", "Where the asymmetry is near 1, Vzz's sign and axis say little.", "The remaining notes are on the crystal's structure and ground state.", "The crystal's relaxation moved far from the starting structure."]}, "run_times": {"this_property": ["r²SCAN single point with electric field gradients, 2 runs (12 atoms): 19 s (396 k-points) and 29 s (726 k-points) on 16 vCPUs (Intel Xeon).", "r²SCAN single point (12 atoms, 396 k-points): 41 s on 16 vCPUs (Intel Xeon).", "Together these used 24 vCPU-minutes."]}}